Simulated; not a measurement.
{"formula": "CaLaAlO4", "space_group": "I4mm", "property": "orbital make-up of the electronic states", "method": {"name": "r²SCAN, with Löwdin's projections of the states", "program": "our DFT code", "known_error": "In our tests on 61 crystals, our DFT code and VASP agreed within 0.05 eV on a centre and 1 point on a share nine times in ten, but another choice of orbitals often changes a share by 10 to 60% of itself, and typically moves a centre by 0.1 eV, or by 0.3 for an early metal's d and 0.7 for a metal's p."}, "notes": ["Our DFT code projects the states on free atoms' orbitals, made orthogonal by Löwdin's method, and our own script averages over energy, so counts and shares are approximate.", "A shell's centre is the mean energy of the middle 80% of its filled states, over all its element's atoms, and its marks are the means around their 10% and 90% points. Its count includes its share of the bonds, so a formally empty shell has one too.", "What a shell has below the lowest energy that is counted, as in the 2s bands of N, O and F, is left out, so its count can be short.", "Energies are from the valence-band top, and states are counted down to −12 eV. A shell may have gaps between its marks, so its centre is a mean and needn't be a level. Weight in a distant band can pull a mark far out, and the centre too.", "The shares of the highest filled and the lowest empty state are means over any states that are degenerate with them. Those within 0.3 eV can differ, since a flatter band nearby can outweigh that state.", "The rest of the states lies in shells that aren't named, such as most elements' outer s, or in no orbital, as between the atoms. Most metals' empty p shells aren't projected on, so their neighbours' counts and shares take in part of that weight.", "The empty d shell of Ca is projected on for the shares, and not for the counts.", "The d shells of Ca and La are wide enough to take in part of the neighbours' states, so their weight in the filled states can be too high.", "The f shell of La is empty in the free atom, so its count is mixed in from other states, and its weight in the filled states depends much on the projection.", "r²SCAN puts the empty f levels of La too low, so their share of the lowest empty states can be too high.", "The remaining notes are on the crystal's structure and ground state.", "The gap in r²SCAN is typically 20 to 30% too narrow, by our tests."], "values": {"filled_shells": {"La 5d": {"electrons_per_atom": 1.2, "centre_eV": -2.41, "lower_mark_eV": -4.2, "upper_mark_eV": -1.2}, "La 4f": {"electrons_per_atom": 0.2, "centre_eV": -1.56, "lower_mark_eV": -3.7, "upper_mark_eV": -0.6}, "Al 3p": {"electrons_per_atom": 0.7, "centre_eV": -3.79, "lower_mark_eV": -5.4, "upper_mark_eV": -2.0}, "O 2p": {"electrons_per_atom": 5.1, "centre_eV": -1.99, "lower_mark_eV": -4.4, "upper_mark_eV": -0.6}}, "shares_within_0.3_eV_of_the_valence_band_top_percent": {"O 2p": 94, "La 4f": 2, "La 5d": 1, "Ca 3d": 1, "the rest": 2}, "shares_within_0.3_eV_of_the_conduction_band_bottom_percent": {"La 5d": 61, "Ca 3d": 17, "La 4f": 15, "O 2p": 4, "the rest": 3}, "shares_of_the_highest_filled_state_percent": {"O 2p": 95, "La 5d": 2, "La 4f": 2, "Ca 3d": 1}, "shares_of_the_lowest_empty_state_percent": {"La 5d": 63, "Ca 3d": 20, "La 4f": 12, "O 2p": 2, "the rest": 4}}, "structure": {"cell": {"a": 3.701, "c": 12.346}, "sites": [["Ca", "2a", 0, 0, 0], ["La", "2a", 0, 0, 0.2844], ["Al", "2a", 0, 0, 0.6285], ["O", "2a", 0, 0, 0.4765], ["O", "2a", 0, 0, 0.8103], ["O", "4b", 0, 0.5, 0.1407]], "relaxed_in": "r²SCAN", "starting_structure": "a calculated one, made by putting other elements into a structure from the Materials Project or the Crystallography Open Database and relaxing it with the learned potential PET-OMat"}, "ground_state": {"method": "r²SCAN", "program": "our DFT code", "energy_above_hull_meV_per_atom": 29, "magnetic_order": "none"}, "run_times": {"this_property": ["Our DFT code, r²SCAN single point with density of states, 2 runs (7 atoms, 7×7×7 k-mesh, 16×16×16 k-mesh for the density of states): 13 to 18 s each on 16 vCPUs (AMD EPYC).", "Of these, the runs added for the analysis of the shells (methods run: r²SCAN) used 3.5 vCPU-minutes.", "Of these, the runs added for the analysis of the band edges (methods run: r²SCAN) used 4.8 vCPU-minutes.", "A calculation may also rest on runs that weren't added for it."]}}